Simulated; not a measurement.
{"formula": "Sc2MgAu4Sn", "space_group": "R-3m", "property": "Bader charges", "method": {"name": "r²SCAN, with Bader's analysis of the density", "program": "our DFT code", "known_error": "In our tests on over 100 crystals, our DFT code's and VASP's mean charges of an element differed by 0.01 e in the median, and by about 0.3 e at most, in perchlorates, where our DFT code's match a calculation with all the electrons."}, "notes": ["A Bader charge is not an oxidation state: in a salt it's usually smaller, and in an alloy it also counts how the atoms share the space.", "Our own script averages the atoms' charges, and gives any maximum of the density on a bond between two like atoms of a non-metal or metalloid to those atoms.", "Electrons between the atoms, as in an electride, count as an atom's unless the density has a maximum there.", "The values leave out spin–orbit coupling."], "values": {"mean_charges_e": {"Sc": 1.65, "Mg": 1.62, "Au": -1.28, "Sn": 0.21}, "mean_basin_volumes_Å3": {"Sc": 10.9, "Mg": 5.6, "Au": 25.8, "Sn": 21.1}}, "structure": {"cell": {"a": 4.727, "c": 23.521}, "sites": [["Sc", "6c", 0, 0, 0.2471], ["Mg", "3a", 0, 0, 0], ["Au", "6c", 0, 0, 0.1172], ["Au", "6c", 0, 0, 0.3669], ["Sn", "3b", 0, 0, 0.5]], "relaxed_in": "r²SCAN", "starting_structure": "a calculated one from the Alexandria database"}, "ground_state": {"method": "r²SCAN", "program": "our DFT code", "energy_above_hull_meV_per_atom": 88, "magnetic_order": "none"}, "run_times": {"this_property": ["Our DFT code, r²SCAN single point with Bader charges (8 atoms, 784 k-points): 24 s on 4 vCPUs (AMD EPYC)."]}}